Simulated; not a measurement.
{"formula": "Zn2SiO4", "space_group": "Pnma", "property": "surface energy and band edges", "of": {"face": "(1 0 0)", "termination": "Zn2O2, with O at 0.49 Å beneath it as cut"}, "method": {"name": "r²SCAN on a slab, with HSE06 for the band edges that are marked so", "program": "dft", "known_error": "In our tests on ten faces, ionisation energies were on average 0.4 eV off in HSE06 and 0.8 in r²SCAN, and up to 1.1 and 1.7 too low (MgO), and seven faces' affinities 0.3 and 0.4 eV off on average, and up to 0.9 and 1.2; the surface energy is untested."}, "notes": ["Those differ slightly, which adds to the error of any difference between the runs, and can by itself fail a check.", "The band edges are the crystal's own, and leave out the face's states in the gap.", "The cut breaks 11.9 Zn–O (1.98 Å) bonds per nm², for the two new faces together.", "The slab is bare and stoichiometric. A learned potential (PET-OMat) chose its cut and starting positions, from which r²SCAN relaxed it, with its middle held. A reconstruction may have been missed.", "The remaining notes are on the crystal's structure and ground state.", "The measured crystal that matches it was made under high pressure, and may be only metastable at normal pressure.", "A real form can lie above another if it is made at high pressure or temperature. DFT can also misrank two forms, as r²SCAN puts rutile above anatase, and hcp Co above bcc.", "The gap in r²SCAN is typically 20 to 30% too narrow, by our tests."], "caution": "The crystal's structure or ground state is in some doubt; see the notes after the results.", "structure": {"cell": {"a": 10.279, "b": 6.657, "c": 5.064}, "sites": [["Zn", "8d", 0.156, 0.0004, 0.1755], ["Si", "4c", 0.4079, 0.25, 0.1767], ["O", "4c", 0.0606, 0.25, 0.2383], ["O", "4c", 0.3878, 0.25, 0.8567], ["O", "8d", 0.1629, 0.5497, 0.795]], "relaxed_in": "r²SCAN", "starting_structure": "a measured one from the Crystallography Open Database", "slab": {"atoms": 56, "thickness_A": 20.6, "surface_cell": {"a": 5.06, "b": 6.66, "gamma": 90.0}}}, "values": {"surface_energy_J_per_m2": 0.98, "ionisation_energy_eV": 7.08, "electron_affinity_eV": 3.7, "ionisation_energy_hse06_eV": 7.94, "electron_affinity_hse06_eV": 3.23, "gap_at_face_eV": 2.94, "filled_surface_states_above_valence_top_eV": 0.43, "tensile_surface_stress_averaged_over_directions_N_per_m": -0.7, "outer_atoms_move_out_from_slab_middle_A": {"Zn": -0.34, "O": -0.13}}, "ground_state": {"method": "r²SCAN", "program": "dft", "energy_above_hull_meV_per_atom": 14, "magnetic_order": "none"}, "notes_on_the_results": {"notes": ["The remaining notes are on the crystal's structure and ground state.", "The crystal lies 14 meV per atom above another structure of this formula, a measured one (COD 9007627) in space group R-3."]}, "run_times": {"this_property": ["The learned potential PET-OMat, first guess at the structure, which DFT may not use (28 atoms): 9 s on 4 vCPUs (AMD EPYC).", "The learned potential PET-OMat, screening and relaxations of candidate slabs, 4 runs: from 79 s (at most 128 atoms, 1 face) to 10 min (at most 128 atoms, 12 faces) on 16 vCPUs (AMD EPYC), summing to 18 min.", "r²SCAN relaxation in a fixed cell, 6 runs (cell with vacuum, 5 steps): from 12 s (28 atoms, 12 k-points) to 55 s (140 atoms, 4 k-points) on 16 vCPUs (AMD EPYC), summing to 3.5 min.", "r²SCAN single point, 7 runs (cell with vacuum): from 17 s (84 atoms, 3 k-points) to 66 s (140 atoms, 8 k-points) on 16 vCPUs (AMD EPYC), summing to 3.8 min.", "r²SCAN single point, 5 runs (28 atoms): from 9 s (6 k-points, cell with vacuum) to 27 s (16 k-points, cell with vacuum) on 4 vCPUs (AMD EPYC), summing to 83 s.", "r²SCAN single point with band energies, 3 runs (cell with vacuum): from 43 s (56 atoms, 16 k-points, bands at 22 k-points) to 2.4 min (140 atoms, 8 k-points, bands at 18 k-points) on 16 vCPUs (AMD EPYC), summing to 4.7 min.", "r²SCAN single point with band energies, 2 runs (28 atoms, bands at 1 k-point): 10 s (18 k-points) and 12 s (24 k-points) on 4 vCPUs (AMD EPYC).", "HSE06 single point (28 atoms, 18 k-points): 15 s on 16 vCPUs (AMD EPYC).", "HSE06 single point, 2 runs (cell with vacuum): 96 s (28 atoms, 6 k-points) and 55 min (84 atoms, 3 k-points) on 16 vCPUs (AMD EPYC).", "HSE06 single point (84 atoms, 4 k-points, cell with vacuum): 25 min on 32 vCPUs (AMD EPYC).", "Together these used 37 vCPU-hours.", "These runs were for 3 cuts of its faces together."]}}